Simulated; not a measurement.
{"formula": "Ba2Sn3Ge", "space_group": "Pmm2", "property": "electric field gradients and quadrupole couplings", "method": {"name": "r²SCAN", "program": "dft", "known_error": "In our tests on 74 crystals, 83 quadrupole couplings of various elements lay typically 10% from the measured ones, and within 25% four times in five, though small ones can be far off."}, "notes": ["The gradients are for atoms at rest. Vzz is the tensor's principal value of largest size. A coupling is the size of eQVzz/h, for the isotope's tabulated quadrupole moment Q (Stone, IAEA, INDC(NDS)-0833, 2021). A site's number counts its element's sites in the structure's order.", "Spin–orbit coupling is left out, which can move the gradients at and beside Sn. In our tests it moved some heavy elements' by next to nothing, and Bi's in Bi₂Se₃ by over half."], "caution": "Some of these results are doubtful; see the notes after them.", "values": {"sites": {"Ba1": {"Vzz_1e21_V_per_m2": -1.97, "asymmetry": 0.87, "Vzz_axis": "along a", "isotope": "137Ba", "quadrupole_coupling_size_MHz": 11.2, "highest_NQR_line_MHz": 6.28}, "Ba2": {"Vzz_1e21_V_per_m2": -2.96, "asymmetry": 0.48, "Vzz_axis": "along a", "isotope": "137Ba", "quadrupole_coupling_size_MHz": 16.9, "highest_NQR_line_MHz": 8.76}, "Sn1": {"Vzz_1e21_V_per_m2": -13.6, "asymmetry": 0.53}, "Sn2": {"Vzz_1e21_V_per_m2": 10.7, "asymmetry": 0.88}, "Sn3": {"Vzz_1e21_V_per_m2": 9.81, "asymmetry": 0.71}, "Ge": {"Vzz_1e21_V_per_m2": -7.14, "asymmetry": 0.81, "isotope": "73Ge", "quadrupole_coupling_size_MHz": 33.8, "highest_NQR_line_MHz": 5.33}}}, "structure": {"cell": {"a": 4.647, "b": 4.975, "c": 8.953}, "sites": [["Ba", "1a", 0, 0, 0], ["Ba", "1c", 0.5, 0, 0.4809], ["Sn", "1b", 0, 0.5, 0.313], ["Sn", "1b", 0, 0.5, 0.6503], ["Sn", "1d", 0.5, 0.5, 0.8384], ["Ge", "1d", 0.5, 0.5, 0.1486]], "relaxed_in": "r²SCAN", "starting_structure": "a calculated one from the Alexandria database"}, "ground_state": {"method": "r²SCAN", "program": "dft", "energy_above_hull_meV_per_atom": 103, "magnetic_order": "none"}, "notes_on_the_results": {"notes": ["At Sn1, Sn2, Sn3 and Ge, a coarser mesh of k-points may change the gradient by up to a quarter, or by 0.04 × 10²¹ V/m² where it is small.", "Where the asymmetry is near 1, Vzz's sign and axis say little."]}, "run_times": {"this_property": ["r²SCAN single point with electric field gradients (6 atoms, 1,872 k-points): 25 s on 16 vCPUs (AMD EPYC).", "r²SCAN single point with electric field gradients (6 atoms, 900 k-points): 51 s on 4 vCPUs (AMD EPYC).", "Together these used 10 vCPU-minutes."]}}